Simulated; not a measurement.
{"formula": "Ba8RhP3I4", "space_group": "R-3m", "property": "electric field gradients and quadrupole couplings", "method": {"name": "r²SCAN+rVV10", "program": "dft", "known_error": "In our tests on 74 crystals, 83 quadrupole couplings of various elements lay typically 10% from the measured ones, and within 25% four times in five, though small ones can be far off."}, "notes": ["The gradients are for atoms at rest. Vzz is the tensor's principal value of largest size. A coupling is the size of eQVzz/h, for the isotope's tabulated quadrupole moment Q (Stone, IAEA, INDC(NDS)-0833, 2021). A site's number counts its element's sites in the structure's order.", "Spin–orbit coupling is left out, which can move the gradients at and beside I. In our tests it moved some heavy elements' by next to nothing, and Bi's in Bi₂Se₃ by over half.", "The remaining notes are on the crystal's structure and ground state.", "In our tests on compounds of Rh, Ir, Pd, Pt or Au with oxygen or a halogen, the gap in r²SCAN+rVV10 was typically 30 to 50% narrower than HSE06's, which may itself be too wide."], "structure": {"cell": {"a": 9.351, "c": 24.793}, "sites": [["Ba", "6c", 0, 0, 0.2658], ["Ba", "18h", 0.1637, 0.8363, 0.0657], ["Rh", "3a", 0, 0, 0], ["P", "9e", 0.5, 0, 0], ["I", "3b", 0, 0, 0.5], ["I", "9d", 0.5, 0, 0.5]], "relaxed_in": "r²SCAN+rVV10", "starting_structure": "a calculated one from the Alexandria database"}, "values": {"sites": {"Ba1": {"Vzz_1e21_V_per_m2": 2.57, "asymmetry": 0.0, "isotope": "137Ba", "quadrupole_coupling_size_MHz": 14.7, "highest_NQR_line_MHz": 7.34}, "Ba2": {"Vzz_1e21_V_per_m2": 6.54, "asymmetry": 0.45, "isotope": "137Ba", "quadrupole_coupling_size_MHz": 37.3, "highest_NQR_line_MHz": 19.3}, "Rh": {"Vzz_1e21_V_per_m2": -0.89, "asymmetry": 0.0}, "P": {"Vzz_1e21_V_per_m2": 1.5, "asymmetry": 0.1}, "I1": {"Vzz_1e21_V_per_m2": 1.81, "asymmetry": 0.0, "Vzz_axis": "along c", "isotope": "127I", "quadrupole_coupling_size_MHz": 30.2, "highest_NQR_line_MHz": 9.05}, "I2": {"Vzz_1e21_V_per_m2": 2.77, "asymmetry": 0.46, "Vzz_axis": "at 54° to its shortest bond (to Ba)", "isotope": "127I", "quadrupole_coupling_size_MHz": 46.0, "highest_NQR_line_MHz": 13.3}}}, "ground_state": {"method": "r²SCAN+rVV10", "program": "dft", "energy_above_hull_meV_per_atom": 0, "magnetic_order": "none"}, "notes_on_the_results": {"notes": ["By Löwdin's projections, I1's p orbital along the axis of Vzz holds 1.75 electrons, and the two across it 1.79 each on average; I2's p orbital along the axis of Vzz holds 1.75 electrons, and the two across it 1.79 each on average. These counts move charge from anions to cations, so they compare only between sites with like neighbours, and to about 0.03 electron. In our tests an imbalance of under 0.2 electron followed the gradient poorly."]}, "run_times": {"this_property": ["r²SCAN+rVV10 single point with electric field gradients (16 atoms, 4×4×4 k-mesh): 42 s on 4 vCPUs (AMD EPYC).", "r²SCAN+rVV10 single point (16 atoms, 4×4×4 k-mesh): 44 s on 4 vCPUs (AMD EPYC).", "Together these used 5.7 vCPU-minutes."]}}